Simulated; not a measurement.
{"property": "core-level binding energies and their shifts (XPS)", "surface": "amorphous SiO₂ with 4.1 Si–CH₃ per nm²", "species": "ZrCl4 (zirconium tetrachloride), after a reaction on the surface. It is split into Cl3Zr (bonded to the surface's O) and Cl (bonded to the surface's Si). Within the adsorbate 1 Zr–Cl bond opened. Within the slab 1 Si–O bond opened.", "structure_from": "r²SCAN+rVV10 in our DFT code relaxed it, after a search with a learned potential. That search was for the whole adsorbate and met this product on the way, so other products may lie lower, and the barrier to it wasn't calculated. In that functional it lies at -1.30 eV from the clean slab and the free adsorbate.", "series": ["Core levels of the products of the adsorption of compounds of Zr on amorphous SiO₂ with 4.1 Si–CH₃ per nm², changing the ligands", "Core levels of the products of the adsorption of the compounds MCl4 on amorphous SiO₂ with 4.1 Si–CH₃ per nm², changing the central atom M", "Core levels of the products of the adsorption of ZrCl4 on the metals, nitrides and oxides that meet in selective deposition, changing the surface", "Core levels of the products of the adsorption of ZrCl4 on amorphous SiO₂, changing how the surface is ended"], "slab": "The slab was cut from a glass that the learned potential PET-MAD-S 1.6 quenched from the melt, and that r²SCAN+rVV10 relaxed to zero stress. Its lower part is held, and the cut bonds there are capped with H or OH. That potential chose which silanols to condense, and annealed the top, and r²SCAN+rVV10 then chose among several forms. CH₃ took the place of every silanol's OH, and one Si bears two. Here its cell has 54 O, 29 Si, 24 H, 6 C, Zr and 4 Cl in all, on 1.45 nm², which makes 0.69 of the added species per nm². This is one patch of 1.5 nm² of one glass, whose sites differ from each other and from other patches'. It has strained small rings, and hollows about 5 Å deep. Its CH₃ are crowded, so taking one off can also release strain.", "definition": "A binding energy is the energy that takes one electron out of that atom's core shell, with the other electrons relaxed and the nuclei held, as in the main line of an X-ray photoelectron spectrum (XPS). It counts from the clean face's vacuum level, with the substrate's own lines held where they are on the clean face, as spectra are aligned in practice. A measured spectrum counts from the sample's Fermi level, and so lies several eV lower, so it's the distances between the lines here, the substrate's included, that compare with one. A shift is this line less the other, so that a positive one is a higher binding energy. Its initial-state part is the change in the depth of the shell's Kohn–Sham level without a hole, and its final-state part is the rest, which is negative where the hole is better screened. Satellites, multiplets and vibrations are left out.", "method": "Plane-wave PAW DFT in VASP 6.6.1, in r²SCAN, HSE06 and PBEsol, all on that one structure, with a cutoff of 450 eV, real-space projectors, Gaussian smearing of 0.05 eV, the Γ point, and the Coulomb kernel cut off across the vacuum. The PAW files are O, Si_GW, H, C, Zr_sv and Cl_GW. Each energy is the difference of two self-consistent total energies, with and without the hole (ΔSCF). The hole is spherical and has no spin, and the rest of the core is frozen. The runs have no spin. The electron leaves the slab. Our own classical correction turns the thin slab, with a hole in every cell, into a thick solid with one hole. It treats the hole as a charge in a layered dielectric (after Komsa and Pasquarello, Phys. Rev. Lett. 110, 095505, 2013), whose permittivity is the slab's own answer to a field in r²SCAN. With a hole the bands' fillings are held, with few or no empty bands, so VASP's warnings of too few bands and of their order are expected. The energy is minimised until a step gains under 3 meV, or for at most 16 steps (twice, if those still gain over 30), in PBEsol from the ground state's orbitals, and then in each other functional from the last one's. That aims at the state which grows out of the ground state, though where the hole pulls an empty level down, electrons can drift into it. Charges are Bader's, from critic2, and count the hole's own. They're only a rough guide to a shift, since a hole makes its atom's basin swell, and the border between two atoms of one element moves easily. So a species' gain of Bader electrons overstates what the hole draws from the slab, most of all where its atom is bonded to the surface. A bond here is a distance within about 0.4 Å of the sum of two covalent radii.", "scale": "The calculation gives only differences, so each functional is made to match one measured line of each element, which no shift depends on: Zr 3d5/2 at 178.8 eV from the Fermi level in zirconium (as given by the X-Ray Data Booklet), with HSE06 made to match r²SCAN on ZrCl4 gas instead; Cl 2p3/2 at 207.39 eV in HCl gas (as given by Beach, 1985); Si 2p3/2 at 107.1 eV in SiH4 gas (our estimate from the 107.3 eV that Ozaki et al., 2016 give for Si 2p, which we take for the doublet's centre); O 1s at 539.9 eV in H2O gas (as given by Ozaki et al., 2016). ", "known_errors": "Our lab check was on OH, water and small molecules on oxides, half of them on TiO₂. r²SCAN missed 14 measured shifts between two lines of one element in one sample by 0.30 eV on average, or 11% of their mean size (HSE06 by 0.31 eV and PBEsol by 0.29 eV), and by 1.1 at most, and had the right sign in 14 of the 14 of 0.2 eV or more. It missed 4 distances between lines of unlike elements by 0.34 eV on average, or 0.16% (HSE06 by 0.26 eV and PBEsol by 0.53 eV), and by 0.5 at most. That met our own marks. It had no case like this one, with such a species on this sort of substrate, so these values' errors may be larger. A transition metal's own line in a compound is less sure: r²SCAN missed 6 measured shifts of Ti, Cr, Fe and Co between gases by 0.45 eV on average, or 18% (HSE06 by 0.30 eV). The scale of Zr is set in a metallic crystal, and carries over to other materials less well. On such scales r²SCAN's binding energies of gases were off from measurements by -0.1 to +0.1 eV for Sn, -1.2 to -0.3 eV for Ti, -1.1 to -0.3 eV for Cr, +0.3 to +0.4 eV for Fe and +0.2 to +0.9 eV for Co (at most 0.3%), and no other element was tested. A distance between such a line and another element's has that error too, and shifts between like compounds should be surer. On the molecules by which we chose the PAW files, r²SCAN's shifts differed on average from those of all-electron PySCF, whose whole core relaxes, by 0.05 eV for Zr (2%; 4 molecules; 0.05 eV in the final-state part alone), 0.09 eV for Cl (3%; 7 molecules; 0.03 eV in the final-state part alone), 0.18 eV for Si (7%; 6 molecules; 0.11 eV in the final-state part alone) and 0.03 eV for O (2%; 8 molecules; 0.05 eV in the final-state part alone). In tests on a few insulators and semiconductors, a line moved by 0.03 eV on average and 0.16 at most with the holes twice as far apart, at the same coverage (21 holes, in PBEsol); by 0.03 eV on average and 0.10 at most with a thicker slab (9 holes, in PBEsol); by 0.01 eV on average and 0.08 at most with a finer k-mesh (15 holes, in PBEsol); by 0.03 eV on average and 0.13 at most with a cutoff of 600 eV and exact projectors (9 holes, in r²SCAN). Between our thin slabs of one compound, the distance of the substrate's own lines from each other varies by up to about 0.4 eV (0.7 in SrTiO₃). No shift of a surface species from a free molecule was checked against measurements, and such a one also has the error of the face's vacuum level. The lines are for this coverage, and include the field of the species in the other cells. In three PBEsol tests outside metals, a quarter of the coverage moved a line by 0.14 to 0.37 eV, or 14 to 27% of the species' change to the vacuum level. A line also depends on its structure: bonds 0.02 Å shorter moved one molecule's Hf 4f by 0.22 eV.", "substrate": {"about": "Its own lines are of a hole on one atom near the clean slab's middle, which is only 5 Å under its outermost atoms, moved by their initial-state shifts to the mean of that element's atoms there.", "binding_energy_eV": {"Si 2p3/2": {"r²SCAN": 108.09, "HSE06": 108.1, "PBEsol": 107.83}, "O 1s": {"r²SCAN": 537.34, "HSE06": 537.28, "PBEsol": 537.31}}, "standard_deviation_of_those_atoms'_levels_in_r²SCAN_eV": {"Si": 0.22, "O": 0.18}, "electronic_permittivity_in_the_slab's_middle_in_r²SCAN": 2.3, "change_of_the_vacuum_level_from_the_clean_face's_in_r²SCAN_eV": 0.65}, "lines": [{"line": "Zr 3d5/2", "atom": "Zr1", "which_is": "Zr in Cl3Zr, bonded to 3 Cl, and to O of the surface", "atoms_like_it_with_itself": 1, "bond_lengths_ang": {"Cl": [2.34, 2.34, 2.35], "surface O": [1.91]}, "height_over_the_clean_face's_outermost_heavy_atom_ang": 1.4, "binding_energy_eV": {"r²SCAN": 187.87, "HSE06": 187.89, "PBEsol": 187.46}, "shifts": [{"from": "free ZrCl4's Zr bonded to 4 Cl", "eV": {"r²SCAN": -1.48, "HSE06": -1.46, "PBEsol": -1.5}, "initial-state_part_in_r²SCAN_eV": -0.92, "final-state_part_in_r²SCAN_eV": -0.56}], "in_r²SCAN": {"bader_charge_without_and_with_the_hole_e": [2.42, 2.38], "species'_gain_of_bader_electrons_with_the_hole": 0.31, "correction_for_the_hole's_images_already_included_eV": 2.52}}, {"line": "Cl 2p3/2", "atom": "Cl2", "which_is": "Cl, bonded to Si of the surface", "atoms_like_it_with_itself": 1, "bond_lengths_ang": {"surface Si": [2.05]}, "height_over_the_clean_face's_outermost_heavy_atom_ang": -0.4, "binding_energy_eV": {"r²SCAN": 204.7, "HSE06": 204.69, "PBEsol": 204.65}, "shifts": [{"from": "free ZrCl4's Cl bonded to Zr", "eV": {"r²SCAN": -1.29, "HSE06": -1.34, "PBEsol": -1.36}, "initial-state_part_in_r²SCAN_eV": -0.91, "final-state_part_in_r²SCAN_eV": -0.38}], "in_r²SCAN": {"bader_charge_without_and_with_the_hole_e": [-0.76, 0.02], "species'_gain_of_bader_electrons_with_the_hole": 0.17, "correction_for_the_hole's_images_already_included_eV": 2.3}}, {"line": "Cl 2p3/2", "atom": "Cl3", "which_is": "Cl in Cl3Zr, bonded to Zr", "atoms_like_it_with_itself": 3, "bond_lengths_ang": {"Zr": [2.35]}, "height_over_the_clean_face's_outermost_heavy_atom_ang": 2.1, "binding_energy_eV": {"r²SCAN": 204.53, "HSE06": 204.57, "PBEsol": 204.52}, "shifts": [{"from": "free ZrCl4's Cl bonded to Zr", "eV": {"r²SCAN": -1.47, "HSE06": -1.46, "PBEsol": -1.49}, "initial-state_part_in_r²SCAN_eV": -0.83, "final-state_part_in_r²SCAN_eV": -0.64}], "in_r²SCAN": {"bader_charge_without_and_with_the_hole_e": [-0.62, 0.09], "species'_gain_of_bader_electrons_with_the_hole": 0.15, "correction_for_the_hole's_images_already_included_eV": 2.56}}, {"line": "Si 2p3/2", "atom": "Si4", "which_is": "surface Si bonded to 2 O and C, and to Cl of the species", "atoms_like_it_with_itself": 1, "bond_lengths_ang": {"O": [1.62, 1.65], "C": [1.84], "species Cl": [2.05]}, "height_over_the_clean_face's_outermost_heavy_atom_ang": -1.9, "binding_energy_eV": {"r²SCAN": 107.59, "HSE06": 107.63, "PBEsol": 107.38}, "shifts": [{"from": "the substrate's own line", "eV": {"r²SCAN": -0.5, "HSE06": -0.47, "PBEsol": -0.46}, "initial-state_part_in_r²SCAN_eV": -0.22, "final-state_part_in_r²SCAN_eV": -0.28}], "in_r²SCAN": {"bader_charge_without_and_with_the_hole_e": [3.05, 2.75], "correction_for_the_hole's_images_already_included_eV": 2.24}}, {"line": "O 1s", "atom": "O5", "which_is": "surface O bonded to Si, and to Zr of the species", "atoms_like_it_with_itself": 1, "bond_lengths_ang": {"Si": [1.64], "species Zr": [1.91]}, "height_over_the_clean_face's_outermost_heavy_atom_ang": -0.5, "binding_energy_eV": {"r²SCAN": 536.64, "HSE06": 536.6, "PBEsol": 536.67}, "shifts": [{"from": "the substrate's own line", "eV": {"r²SCAN": -0.7, "HSE06": -0.67, "PBEsol": -0.64}, "initial-state_part_in_r²SCAN_eV": 0.05, "final-state_part_in_r²SCAN_eV": -0.75}], "in_r²SCAN": {"bader_charge_without_and_with_the_hole_e": [-1.4, -0.83], "correction_for_the_hole's_images_already_included_eV": 2.39}}], "agreement_of_the_functionals": {"shifts_whose_sign_they_agree_on": 5, "shifts_whose_sign_they_disagree_on": 0, "their_mean_span": "0.05 eV, or 4% of the shifts' mean size"}, "clean_face's_top_atoms'_binding_energies_in_r²SCAN_eV": ["Si bonded to 3 O and C, 1.6 Å deep: 107.43", "O bonded to 2 Si, 1.6 Å deep: 537.11", "Si bonded to 2 O and 2 C, 1.8 Å deep: 106.66", "Si bonded to 4 O, 2.1 Å deep: 108.08"], "structure": {"about": "In Å, with z along the outward normal. The atoms with lines are numbered, and the rest of the species and the slab's nearest atoms follow.", "cell_ang": [[12.048, 0.0, 0.0], [-0.184, 12.041, 0.0], [0.0, 0.0, 23.0]], "atoms": ["Zr1 0.00 0.00 0.00", "Cl2 2.68 -2.48 -1.78", "Cl3 2.07 0.86 0.71", "Si4 4.07 -2.55 -3.29", "O5 -0.21 0.10 -1.89", "Cl -0.27 -2.24 0.60", "Cl -1.75 1.25 0.92", "O 3.60 -1.47 -4.40", "Si -0.84 -0.60 -3.24", "O 4.06 -4.07 -3.91", "C 5.68 -2.08 -2.52", "H 5.50 -1.27 -1.80", "H 6.10 -2.92 -1.97", "H 6.41 -1.73 -3.24", "H 1.84 0.32 -3.31", "O -0.40 -2.15 -3.12", "H -0.64 2.67 -2.39", "O -0.15 0.04 -4.58", "H 2.75 1.01 -1.98", "H 1.65 -4.67 -3.20", "C -2.65 -0.31 -3.25", "O 5.71 -3.19 -5.60", "Si 4.95 -4.56 -5.19", "H -2.86 0.76 -3.21", "C 2.46 1.15 -3.02", "H -3.12 -0.79 -2.40", "H 0.64 -4.83 -1.75", "H 0.52 3.04 -1.10", "Si 3.50 -0.77 -5.85", "C 0.26 3.24 -2.14", "C 0.64 -4.85 -2.84"]}, "run_times": ["the ground state of a slab in VASP, in PBEsol and then r²SCAN and then HSE06, with its answer to a field (118 atoms): 915 s on 16 vCPUs (AMD EPYC).", "a core hole of a slab in VASP, in PBEsol and then r²SCAN and then HSE06, 5 runs (118 atoms): 511 to 903 s each on 16 vCPUs (AMD EPYC, Intel Xeon)."]}